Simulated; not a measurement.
{"formula": "Ga4BiAs3", "space_group": "P-43m", "property": "surface energy and work function", "of": {"face": "(1 0 0)", "termination": "half a plane of BiAs, with 2 Ga at 1.52 Å beneath it as cut"}, "method": {"name": "r²SCAN+rVV10 on a slab", "program": "dft", "known_error": "In our r²SCAN tests, work functions were 0.2 eV too low on average and up to 0.7 (37 faces of 16 crystals), and five elements' mean surface energies within 21% of measurement; compounds' are untested."}, "notes": ["The surface stress is rough: in our test on one face of a metal, it went from 0.8 to 1.9 N/m with the mesh and the thickness.", "The cut leaves half of one plane on each side, and a face that ends in a whole plane can have very different values.", "The cut breaks 5.9 Ga–As (2.48 Å) and 5.9 Ga–Bi (2.63 Å) bonds per nm², for the two new faces together.", "The slab is bare and stoichiometric. A learned potential (PET-OMat) chose its cut and starting positions, from which r²SCAN+rVV10 relaxed it. A reconstruction may have been missed, and no other thickness was tried.", "The values leave out spin–orbit coupling."], "caution": "Some of these results are doubtful; see the notes after them.", "structure": {"cell": {"a": 5.815}, "sites": [["Ga", "4e", 0.2615, 0.2615, 0.2615], ["Bi", "1a", 0, 0, 0], ["As", "3c", 0, 0.5, 0.5]], "relaxed_in": "r²SCAN+rVV10", "starting_structure": "a calculated one from the Materials Project", "slab": {"atoms": 48, "thickness_A": 17.4, "surface_cell": {"a": 5.82, "b": 11.63, "gamma": 90.0}}}, "values": {"surface_energy_J_per_m2": 0.85, "work_function_eV": null, "tensile_surface_stress_averaged_over_directions_N_per_m": 1.5, "outer_atoms_move_out_from_slab_middle_A": {"Bi": 0.26, "As": -0.08}}, "ground_state": {"method": "r²SCAN+rVV10", "program": "dft", "energy_above_hull_meV_per_atom": 57, "magnetic_order": "none"}, "notes_on_the_results": {"notes": ["The crystal has next to no gap, but the slab has one of 0.90 eV, and its Fermi level is taken at the middle of that. So its levels are unreliable, and aren't given as values.", "Relaxing moves Ga atoms by up to 1.2 Å, so the values are of a face that has rearranged, and may no longer end as it was cut.", "The remaining notes are on the crystal's structure and ground state.", "The ground state's bands, in r²SCAN+rVV10, touch or overlap only slightly, and that functional can close a real gap."]}, "run_times": {"this_property": ["The learned potential PET-OMat, first guess at the structure, which DFT may not use (8 atoms): 9 s on 4 vCPUs (Intel Xeon).", "The learned potential PET-OMat, screening and relaxations of candidate slabs, 3 runs (at most 112 atoms): from 66 s (1 face) to 3.8 min (9 faces) on 16 vCPUs, summing to 6.0 min.", "r²SCAN+rVV10 relaxation in a fixed cell (24 atoms, 35 k-points, cell with vacuum, 5 steps): 5 s on one H100 GPU.", "r²SCAN+rVV10 relaxation in a fixed cell, 2 runs (cell with vacuum): 4.5 min (48 atoms, 28 k-points, 9 steps) and 4.5 min (64 atoms, 15 k-points, 6 steps) on 16 vCPUs (AMD EPYC).", "r²SCAN+rVV10 single point, 2 runs: 2.1 min (8 atoms, 1,120 k-points) and 4.2 min (24 atoms, 70 k-points, cell with vacuum) on 4 vCPUs (Intel Xeon Platinum 8488C).", "r²SCAN+rVV10 single point, 4 runs: from 56 s (16 atoms, 600 k-points) to 4.8 min (64 atoms, 28 k-points, cell with vacuum) on 16 vCPUs, summing to 9.6 min.", "r²SCAN+rVV10 single point with band energies, 2 runs (cell with vacuum): 2.2 min (24 atoms, 70 k-points, bands at 22 k-points) and 3.0 min (48 atoms, 50 k-points, bands at 18 k-points) on 16 vCPUs.", "Together these used 8.4 vCPU-hours and 5 s of an H100.", "These runs were for 3 cuts of its faces together."]}}